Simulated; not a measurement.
{"formula": "AgAlO2", "space_group": "R-3m", "property": "lattice thermal conductivity", "of": {"temperature_K": 600}, "method": {"name": "the phonons' Boltzmann equation with three-phonon, four-phonon and isotope scattering, and wave-like tunnelling between branches, on forces from r²SCAN", "program": "The DFT code, phono3py 4.13 and FourPhonon 1.3, with our own scripts for the force constants", "known_error": "In our test of r²SCAN near 300 K on 44 crystals that are bonded in three dimensions, it lay typically 13% above single crystals' measured values and 50% above polycrystals', and one in ten was off by a factor of 2."}, "notes": ["The crystal is taken as perfectly ordered, and any mixing of its elements on one kind of site, as in a solid solution, would usually lower the conductivity, and greatly if their masses differ widely.", "The conductivity is a mean over directions, for the perfect lattice as it is at 0 K, whether or not that survives to this temperature.", "The force constants were fitted to the forces in 108 randomly displaced supercells, with Born charges found by perturbation theory with r²SCAN.", "The strongest bonds set the cubic forces' share, which says little of a loosely held atom.", "The carriers' medians are weighted by the heat that each mode carries, and that of the free path needn't be the product of the other two. These medians follow whichever modes still carry the heat, so more scattering can raise them.", "Branches are counted from the lowest at each wavevector.", "The phonons' mesh has 3,969 wavevectors, and a listed mode's share of the heat is that of all its equivalent wavevectors together. The modes nearest Γ also stand for the longer waves that the mesh misses, so their shares, and those of the lowest frequencies, depend on the mesh. The four-phonon rates are sampled at random, so the lifetime and share of a mode that is scattered mostly that way can be far off.", "Tunnelling between branches is in the conductivity, and is left out of the shares of the heat and of the medians. Tunnelling isn't calculated again for any figure in grains, with one isotope or without four-phonon scattering.", "The grains' walls are taken to scatter every phonon.", "Wavevectors q are in the reciprocal axes of the conventional cell.", "The remaining notes are on the crystal's structure and ground state.", "r²SCAN puts Cu's and Ag's filled d levels too high, so such a compound's gap is typically 0.8 to 1.5 eV too narrow, and can close."], "values": {"conductivity_W_per_m_K": 18, "conductivity_by_axis_W_per_m_K": {"a": 20, "b": 20, "c": 15}, "isotopically_pure_conductivity_W_per_m_K": 18, "conductivity_in_100_nm_grains_W_per_m_K": 14, "lattice_thermal_diffusivity_mm2_per_s": 5.2, "isochoric_heat_capacity_MJ_per_m3_K": 3.45, "heat_carriers": {"median_free_path_nm": 16, "median_speed_km_per_s": 5.2, "median_lifetime_ps": 3.0, "percent_of_heat_capacity_that_carries_half_the_heat": 3.9}, "frequency_below_which_heat_is_carried_cm-1": {"50%": 137, "90%": 409}, "percent_of_heat_by_frequency_cm-1": {"0 to 50": 8, "50 to 100": 26, "100 to 150": 21, "150 to 200": 9, "200 to 250": 7, "250 to 300": 6, "300 to 350": 5, "350 to 400": 7, "400 to 450": 5, "450 to 500": 2, "over 500": 4}, "percent_of_heat_by_branch": {"1": 8, "2": 18, "3": 20, "4": 17, "5": 21, "6": 7, "7 to 12": 8}, "modes_that_carry_the_most_heat": [{"branch": 3, "at": "q = (0, 1/21, 1/3)", "equivalent_wavevectors": 6, "frequency_cm-1": 56, "speed_km_per_s": 8.1, "lifetime_ps": 26, "percent_of_heat": 2.2}, {"branch": 3, "at": "q = (0, 0, 1/3)", "equivalent_wavevectors": 2, "frequency_cm-1": 54, "speed_km_per_s": 8.9, "lifetime_ps": 52, "percent_of_heat": 2.1}, {"branch": 3, "at": "q = (1/21, 0, 1/3)", "equivalent_wavevectors": 6, "frequency_cm-1": 56, "speed_km_per_s": 7.9, "lifetime_ps": 25, "percent_of_heat": 2.0}, {"branch": 2, "at": "q = (1/21, 1/21, 1/3)", "equivalent_wavevectors": 12, "frequency_cm-1": 53, "speed_km_per_s": 5.8, "lifetime_ps": 13, "percent_of_heat": 0.9}, {"branch": 1, "at": "q = (1/21, 0, 0)", "equivalent_wavevectors": 6, "frequency_cm-1": 10, "speed_km_per_s": 1.8, "lifetime_ps": 170, "percent_of_heat": 0.9}, {"branch": 2, "at": "q = (2/21, 1/21, 1/3)", "equivalent_wavevectors": 12, "frequency_cm-1": 60, "speed_km_per_s": 6.2, "lifetime_ps": 12, "percent_of_heat": 0.8}, {"branch": 2, "at": "q = (1/21, 2/21, 1/3)", "equivalent_wavevectors": 12, "frequency_cm-1": 60, "speed_km_per_s": 6.1, "lifetime_ps": 11, "percent_of_heat": 0.8}, {"branch": 4, "at": "q = (1/21, 1/21, 4/3)", "equivalent_wavevectors": 12, "frequency_cm-1": 126, "speed_km_per_s": 8.8, "lifetime_ps": 4.7, "percent_of_heat": 0.7}], "heat_capacity_weighted_anharmonic_linewidth_percent_of_frequency": 2.1, "cubic_forces_at_classical_thermal_displacements_percent_of_harmonic": 20, "four_phonon_percent_of_heat_carrying_phonons_scattering": 18, "tunnelling_percent_of_conductivity": 2}, "structure": {"cell": {"a": 2.88, "c": 18.39}, "sites": [["Ag", "3a", 0, 0, 0], ["Al", "3b", 0, 0, 0.5], ["O", "6c", 0, 0, 0.1148]], "relaxed_in": "r²SCAN", "starting_structure": "a calculated one from the Materials Cloud three-dimensional crystals database, as copied in the data set Massive Atomic Diversity"}, "ground_state": {"method": "r²SCAN", "program": "dft", "energy_above_hull_meV_per_atom": 0, "magnetic_order": "none"}, "notes_on_the_results": {"notes": ["The conductivity would be 43% higher without four-phonon scattering, and 4% lower in the relaxation-time approximation. The rise without four-phonon scattering is more than those collisions' share suggests, partly since it rests on modes with little other scattering, which are sampled coarsely.", "Our own correction for the longest sound waves, which phono3py's mesh samples poorly, gives 4% of the conductivity.", "A separate calculation of its harmonic spectrum, by frozen waves, found no imaginary mode at its own wavevectors."]}, "run_times": {"this_property": ["Drawing of randomly displaced supercells: 1 s on 4 vCPUs (AMD EPYC).", "r²SCAN single point, 108 runs: from 8 s (16 atoms, 3×3×3 k-mesh) to 41 s (32 atoms, 24 k-points) on 4 vCPUs, summing to 37 min.", "r²SCAN single point, 4 runs (32 atoms): from 20 s to 22 s (both of those: 48 k-points) on 16 vCPUs, summing to 85 s.", "r²SCAN DFPT permittivity and Born charges with their ground state (4 atoms, 256 k-points, 256-point k-mesh for the field's response in a reduced basis): 32 s on 4 vCPUs (AMD EPYC).", "phono3py and FourPhonon, phonon Boltzmann transport with three-phonon scattering and randomly sampled four-phonon processes, after a fit of force constants to given forces (4 atoms, 3,969 three-phonon q-points): 3.9 min on 16 vCPUs (Intel Xeon).", "Together these used 3.9 vCPU-hours."]}}